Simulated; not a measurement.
{"formula": "Sr5Cr2N7", "space_group": "P-1", "property": "refractive index and optical absorption", "method": {"name": "r²SCAN by independent particles, moved to HSE06's gap, without excitons, local fields, phonons or spin–orbit coupling", "program": "dft", "known_error": "In our tests on 54 crystals with direct gaps over 1.2 eV, it missed the refractive index measured below the gap by 3% on average, while Abbe numbers were about a quarter too high, and absorption near the edge was often only half the measured."}, "notes": ["The onsets share the error of HSE06's gap. In our tests on eight compounds of Cr, Fe, Co or Ni without moments, HSE06's gap was always wider than the measured one, by 0.5 to 2.3 eV, about as much as it lay above plain r²SCAN's.", "Coordinates of k are in the reciprocal axes of the conventional cell.", "The remaining notes are on the crystal's structure and ground state.", "The gap in r²SCAN is typically 20 to 30% too narrow, by our tests."], "structure": {"cell": {"a": 6.292, "b": 8.905, "c": 9.024, "alpha": 65.31, "beta": 82.45, "gamma": 90.24}, "sites": [["Sr", "2i", 0.0954, 0.2131, 0.4173], ["Sr", "2i", 0.2118, 0.413, 0.6521], ["Sr", "2i", 0.228, 0.0112, 0.078], ["Sr", "2i", 0.3552, 0.5866, 0.165], ["Sr", "2i", 0.3864, 0.8415, 0.7327], ["Cr", "2i", 0.0731, 0.3656, 0.0237], ["Cr", "2i", 0.3812, 0.7847, 0.406], ["N", "2i", 0.0591, 0.558, 0.8302], ["N", "2i", 0.0797, 0.7924, 0.9798], ["N", "2i", 0.161, 0.673, 0.3948], ["N", "2i", 0.273, 0.9474, 0.4441], ["N", "2i", 0.3236, 0.3101, 0.0724], ["N", "2i", 0.4491, 0.1435, 0.782], ["N", "2i", 0.4793, 0.3375, 0.4348]], "relaxed_in": "r²SCAN", "starting_structure": "a guess, made by putting other elements into another crystal's structure, and relaxing or resizing it with learned potentials"}, "values": {"refractive_index_at_long_wavelengths": 2.41, "electronic_permittivity": 5.79, "refractive_index_at_589_nm": 2.6, "refractive_index_at_589_nm_by_polarisation": {"at 33° from c": 2.47, "at 43° from a": 2.59, "at 41° from b": 2.73}, "birefringence_at_long_wavelengths": 0.19, "birefringence_at_589_nm": 0.267, "abbe_number": null, "onset_of_direct_absorption_at_1_per_μm_eV": 2.32, "onset_above_band_gap_eV": 0.15, "onset_of_direct_absorption_at_10_per_μm_eV": 3.26, "direct_absorption_at_589_nm_per_μm": 0, "efficiency_of_an_ideal_solar_cell_0.5_μm_thick_by_direct_absorption_percent": 13.3}, "ground_state": {"method": "r²SCAN", "program": "dft", "energy_above_hull_meV_per_atom": 0, "magnetic_order": "none"}, "notes_on_the_results": {"notes": ["Every transition is moved up by 1.06 eV, which makes the least direct gap 2.18 eV, as in HSE06. That is also its band gap, to within 0.02 eV.", "The transition across r²SCAN's least direct gap, at the zone-boundary point k = (0.5, 0, 0.5), is weak: its Kane energy 2|p|²/m is 0.02 eV, as a mean over polarisations. The first transition at that point whose mean Kane energy is 1 eV or more lies 2.32 eV higher.", "Some polarisation reaches 1 per μm at 2.23 eV, and at 2.68 eV all of them do, a spread of 0.45 eV. The first polarisation lies nearly perpendicular to the ac plane and the last at 47° from c, 84° apart. In between, the strongest absorption falls back to 0.83 per μm, at 2.48 eV.", "Up to 9 eV, the mean ε₂, smoothed, has peaks of 5.6 at 3.9 eV, 6.0 at 5.4 eV and 6.8 at 7.0 eV.", "The mean index rises by 0.1952 from 656 to 486 nm, for an Abbe number of 8.2, which doesn't count, since the crystal absorbs at or near those wavelengths.", "Sunlight (AM1.5G) offers 11.3 mA/cm² above the band gap of 2.16 eV, of which a film 500 nm thick on a mirror, with no reflection at its front, absorbs 7.8. With only the radiative loss of a perfect absorber with that gap, a film's efficiency would be 13.3%."]}, "run_times": {"this_property": ["HSE06 single point with band energies (28 atoms, 45 k-points, bands at 10 k-points): 62 s on 32 vCPUs (AMD EPYC).", "r²SCAN single point with independent-particle optics, 2 runs (28 atoms, 45 k-points): 27 s (1 k-point for the optics, 108 empty bands) and 8.1 min (163 empty bands) on 16 vCPUs (AMD EPYC).", "Together these used 2.8 vCPU-hours."]}}